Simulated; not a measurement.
{"formula": "Sr8Ca", "space_group": "I4/mmm", "property": "electric field gradients and quadrupole couplings", "method": {"name": "r²SCAN", "program": "dft", "known_error": "In our tests on 74 crystals, none a known magnet or with a U, 83 quadrupole couplings lay typically 10% from the measured ones, but small ones can be far off, and in four salts with nearly degenerate d orbitals Fe's Mössbauer splittings were mostly 1.6 to 3 times too large."}, "notes": ["The gradients are for atoms at rest. Vzz is the tensor's principal value of largest size. A coupling is the size of eQVzz/h, for the isotope's tabulated quadrupole moment Q (Stone, IAEA, INDC(NDS)-0833, 2021). A site's number counts its element's sites in the structure's order.", "The gradients are those of the magnetic state, whose order, uneven filling of the orbitals or slight distortion can give a site a gradient or an asymmetry that the structure's symmetry forbids. Where it makes a site's atoms differ, the largest is given. An NQR line leaves out the hyperfine field of that order, which would split it."], "caution": "Some of these results are doubtful; see the notes after them.", "values": {"sites": {"Sr1": {"Vzz_1e21_V_per_m2": 0.38, "asymmetry": 0.02, "isotope": "87Sr", "quadrupole_coupling_size_MHz": 2.83, "highest_NQR_line_MHz": 0.472}, "Sr2": {"Vzz_1e21_V_per_m2": 0.23, "asymmetry": 0.38, "isotope": "87Sr", "quadrupole_coupling_size_MHz": 1.7, "highest_NQR_line_MHz": 0.28}, "Ca": {"Vzz_1e21_V_per_m2": 0.07, "asymmetry": 0.0, "Vzz_axis": "along c", "isotope": "43Ca", "quadrupole_coupling_size_MHz": 0.066, "highest_NQR_line_MHz": 0.014}}}, "structure": {"cell": {"a": 12.878, "c": 6.01}, "sites": [["Sr", "8h", 0.336, 0.336, 0], ["Sr", "8i", 0.3305, 0, 0], ["Ca", "2a", 0, 0, 0]], "relaxed_in": "r²SCAN", "starting_structure": "a calculated one from the Alexandria database"}, "ground_state": {"method": "r²SCAN", "program": "dft", "energy_above_hull_meV_per_atom": 10, "magnetic_order": "ferromagnetic", "kind_of_order_is_decided_in_this_method": false}, "notes_on_the_results": {"notes": ["At Sr1 and Sr2, a coarser mesh of k-points may change the gradient by up to a quarter, or by 0.04 × 10²¹ V/m² where it is small.", "The remaining notes are on the crystal's structure and ground state.", "The magnetic order is undecided, since a rougher run with opposed spins, which are slight within the atomic spheres, ended near or below parallel spins and wasn't followed up. DFT often gives a metal weak moments that the real one lacks, so this one's may not be real."]}, "run_times": {"this_property": ["r²SCAN single point with electric field gradients, 2 runs (9 atoms, spin-polarised): 1.7 min (375 k-points) and 4.0 min (1,029 k-points) on 16 vCPUs (AMD EPYC)."]}}